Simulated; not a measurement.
{"formula": "Ce5Ga3", "space_group": "I4/mcm", "property": "a calculation that gave no result", "of": {"calculation": "relaxation and ground state"}, "method": {"name": "r²SCAN", "program": "dft"}, "structure": {"cell": {"a": 12.44, "c": 5.571}, "sites": [["Ce", "4b", 0, 0.5, 0.25], ["Ce", "16k", 0.074, 0.223, 0], ["Ga", "4a", 0, 0, 0.25], ["Ga", "8h", 0.17, 0.67, 0]], "relaxed_in": null, "starting_structure": "a measured one from the Crystallography Open Database"}, "notes_on_the_results": {"notes": ["It was stopped before it finished."]}, "run_times": {"relaxation_and_ground_state": ["r²SCAN single point, 3 runs (16 atoms): from 2.2 min (160 k-points, light settings) to 10 min (24 k-points, spin-polarised) on 4 vCPUs (AMD EPYC), summing to 15 min.", "r²SCAN single point, 55 runs (spin-polarised): from 88 s to 36 min (both of those: 16 atoms, 160 k-points, light settings) on 16 vCPUs (AMD EPYC), summing to 13 h.", "r²SCAN single point, 16 runs (spin-polarised, light settings): from 18 min to 65 min (both of those: 16 atoms, 160 k-points) on 32 vCPUs, summing to 9.6 h.", "r²SCAN relaxation, 2 runs (16 atoms, spin-polarised): 6.0 min (45 k-points, 7 steps) and 8.1 min (160 k-points, 10 steps) on 16 vCPUs (AMD EPYC).", "r²SCAN single point, with its SCF unconverged, 12 runs (spin-polarised, light settings): from 12 min to 2.9 h (both of those: 16 atoms, 160 k-points) on 16 vCPUs (AMD EPYC), summing to 16 h.", "Together these used 778 vCPU-hours."]}}